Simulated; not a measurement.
{"formula": "Ir6Zn5Sn", "space_group": "Immm", "property": "Bader charges", "method": {"name": "r²SCAN, with Bader's analysis of the density", "program": "our DFT code", "known_error": "In our tests on over 100 crystals, our DFT code's and VASP's mean charges of an element differed by 0.01 e in the median, and by about 0.3 e at most, in perchlorates, where our DFT code's match a calculation with all the electrons."}, "notes": ["Sites are numbered by element in the order of the structure's list, and are given only where an element's atoms differ by 0.05 e or more.", "A Bader charge is not an oxidation state: in a salt it's usually smaller, and in an alloy it also counts how the atoms share the space.", "Our own script averages the atoms' charges, and gives any maximum of the density on a bond between two like atoms of a non-metal or metalloid to those atoms.", "Electrons between the atoms, as in an electride, count as an atom's unless the density has a maximum there.", "The values leave out spin–orbit coupling."], "structure": {"cell": {"a": 4.304, "b": 6.084, "c": 12.899}, "sites": [["Ir", "4g", 0, 0.2407, 0], ["Ir", "8l", 0, 0.2546, 0.3309], ["Zn", "2b", 0, 0.5, 0.5], ["Zn", "4i", 0, 0, 0.1682], ["Zn", "4j", 0.5, 0, 0.3329], ["Sn", "2c", 0.5, 0.5, 0]], "relaxed_in": "r²SCAN", "starting_structure": "a calculated one from the Alexandria database"}, "values": {"mean_charges_e": {"Ir": -0.71, "Zn": 0.63, "Sn": 1.11}, "charges_of_unlike_sites_e": {"Ir1": -0.76, "Ir2": -0.69}, "mean_basin_volumes_Å3": {"Ir": 18.0, "Zn": 9.7, "Sn": 12.7}}, "ground_state": {"method": "r²SCAN", "program": "our DFT code", "energy_above_hull_meV_per_atom": 29, "magnetic_order": "none"}, "notes_on_the_results": {"notes": ["The remaining notes are on the crystal's structure and ground state.", "Spin–orbit coupling takes the ground state's density of states at the Fermi level from 0.28 to 0.35 per eV per atom."]}, "run_times": {"this_property": ["Our DFT code, r²SCAN single point with Bader charges (12 atoms, 540 k-points): 10 s on 16 vCPUs (AMD EPYC)."]}}